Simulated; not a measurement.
{"formula": "CaRu2Si2", "space_group": "Fddd", "property": "band gap", "method": {"name": "HSE06, without phonons or spin–orbit coupling", "program": "dft", "known_error": "In our tests HSE06 closed several narrow gaps, of up to 0.3 eV, and an optical one of 0.75 eV. A zero can also be false where the real crystal has a lower symmetry."}, "caution": "The crystal's structure or ground state is in some doubt; see the notes after the results.", "values": {"band_gap_eV": 0.0}, "structure": {"origin_choice": 2, "cell": {"a": 5.813, "b": 10.088, "c": 12.498}, "sites": [["Ca", "8a", 0.125, 0.125, 0.125], ["Ru", "16g", 0.125, 0.125, 0.5056], ["Si", "16f", 0.125, 0.4439, 0.125]], "relaxed_in": "r²SCAN", "starting_structure": "a calculated one from the Alexandria database"}, "ground_state": {"method": "r²SCAN", "program": "dft", "energy_above_hull_meV_per_atom": 35, "band_gap_eV": 0.0, "magnetic_order": "none"}, "notes_on_the_results": {"notes": ["The valence and conduction bands overlap, by at least 0.23 eV.", "The remaining notes are on the crystal's structure and ground state.", "The crystal lies 35 meV per atom above another structure of this formula, one built by analogy with a form of CaRu₂Ge₂, in space group I4/mmm.", "The ground state's bands, in r²SCAN, touch or overlap only slightly, and that functional can close a real gap."]}, "run_times": {"this_property": ["HSE06 single point with band energies (10 atoms, 5×5×5 k-mesh, bands at 9 k-points): 28 s on 16 vCPUs (AMD EPYC)."]}}